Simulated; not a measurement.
{"formula": "ErPtSn", "space_group": "P-62m", "property": "optical response and colour of a metal", "method": {"name": "r²SCAN", "program": "our DFT code", "known_error": "In our tests on 21 metals, its reflectance near 633 nm missed the measured one by 4 percentage points in the median, but by 19 to 28 in copper, TiN and AuAl₂, and in an earlier test by 38 in VN."}, "notes": ["The spectrum is that of independent particles, without local fields or spin–orbit coupling. The free electrons' damping isn't calculated, but taken as 0.1 eV. The transitions between bands are smeared by 0.1 eV, and their lifetimes, which would smooth peaks and dips, are left out.", "A reflectance is a flat surface's at normal incidence, and the colour is that of its mirror reflection in daylight. They and ε are means over polarisations. The film is free-standing and has that mean ε, and the sunlight is AM1.5G. The sphere is far smaller than the wavelength, and a value for a range is a mean over photon energy. The dip is the lowest clear local minimum from 390 to 750 nm, and its place is only rough.", "The 4f electrons of Er are held in the core, so every transition from or to them is missing.", "The lowest plasmon is taken as the first energy at which ε₁ rises through zero with an ε₂ under 2, or under 5 if that zero is sharp. The strongest peak of energy loss can lie far higher. Over 8 eV ε₁ often grazes zero, so the plasmon can be many eV wide, and another zero could have counted. Its energy hasn't been tested against measurement.", "The remaining notes are on the crystal's structure and ground state.", "Er is calculated as trivalent, with its 4f electrons held in the core, so their moment and levels are left out. Its PAW file is pslibrary's, regenerated with an added f projector that was set by agreement with VASP.", "The ground state's values with spin–orbit coupling are our DFT code's without it, plus the changes that VASP finds in r²SCAN, since our DFT code can't add it with our PAW files that hold 4f electrons in the core."], "caution": "The crystal's structure or ground state is in some doubt; see the notes after the results.", "values": {"unscreened_plasma_energy_of_free_electrons_eV": 3.08, "least_unscreened_plasma_energy_over_polarisations_eV": 2.38, "polarisation_of_plasmon_and_onset": "along c", "lowest_plasmon_eV": 14.83, "interband_onset_eV": null, "reflectance_percent": {"450 nm": 40, "550 nm": 47, "633 nm": 55, "650 nm": 55}, "permittivity_at_633_nm": {"ε1": 4.1, "ε2": 23}, "dip_in_reflectance": {"wavelength_nm": 450, "reflectance_percent": 40}, "interband_ε2": {"0.5 eV": 8.3, "0.75 eV": 6.7, "1 eV": 13, "1.25 eV": 22, "1.5 eV": 29, "2 eV": 22, "3 eV": 17, "5 eV": 8.3}, "colour_CIELAB": {"L*": 76, "a*": 1, "b*": 7, "C*": 7}, "sunlight_absorbed_by_an_opaque_piece_percent": 49, "daylight_through_a_10_nm_film_percent": 24, "width_of_hyperbolic_range_eV": 0.01, "absorption_of_a_small_sphere_in_water_um2_per_um3": {"400 to 700 nm": 13, "700 to 1350 nm": 3.0}, "mean_interband_ε2_from_800_to_2500_nm": 16}, "structure": {"cell": {"a": 7.437, "c": 3.973}, "sites": [["Er", "3f", 0.4046, 0, 0], ["Pt", "1a", 0, 0, 0], ["Pt", "2d", "1/3", "2/3", 0.5], ["Sn", "3g", 0.74, 0, 0.5]], "relaxed_in": "r²SCAN", "starting_structure": "a calculated one from the Materials Project"}, "ground_state": {"method": "r²SCAN", "program": "our DFT code", "energy_above_hull_meV_per_atom": 0, "magnetic_order_without_4f_moments": "none"}, "notes_on_the_results": {"notes": ["The free electrons' plasma energy is 3.08 eV (2.4 across c and 4.1 along c). The plasmon is given for light polarised along c, where the crystal conducts best. That polarisation's ε₁ first rises through zero at 0.72 eV, but with an ε₂ of 6.0 that is too damped to count as a plasmon. The lowest zero that is sharp, or has little loss, is the plasmon at 14.83 eV.", "Up to 8 eV, the mean ε₂ of the transitions between bands has local peaks of 30 at 1.6 eV and 18 at 3.1 eV. For light polarised along c, the ε₂ of the transitions between bands is already over 1 at 0.3 eV, the lowest energy that is looked at, so no onset is given. A clear window, in which it stays under 1 just above the plasmon, is looked for only where the plasmon lies under 5 eV.", "At 633 nm, by axis, ε is 8.2 + 26i across c and −4.1 + 17i along c.", "Between 0.5 and 5 eV, a small sphere of it in water absorbs with its most prominent peak at 2.62 eV, where its cross-section for each volume is 17 μm² per μm³ and ε is 3.2 + 8.8i for the polarisation that absorbs most. By 5 eV that cross-section has risen further, to 59. The sphere's plasmon needs ε₁ near −3.5 and a small ε₂.", "From 1.43 eV to 2.27 eV, ε₁ is negative for one polarisation and positive for another, and that is the widest of several such stretches. But to count as hyperbolic it has to be larger in size than ε₂ in both, and no such range is 0.05 eV wide. Within that stretch it comes nearest at 2.00 eV, where ε is 6.8 + 25i across c and −4.0 + 16i along c.", "The remaining notes are on the crystal's structure and ground state.", "Learned potentials relaxed some other structures of this formula and put them higher, and DFT didn't calculate them, so one may still be lower."]}, "run_times": {"this_property": ["Our DFT code, r²SCAN single point with independent-particle optics (9 atoms, 396 k-points, 85 empty bands): 23 min on 4 vCPUs (AMD EPYC)."]}}